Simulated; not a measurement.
{"material": "rutile TiO₂ with 1 Gd for Ti and 1 interstitial H in 8 formula units, in the lowest arrangement found, stress-free", "wanted": "its energy against competing phases", "series": ["rutile TiO₂ with 1 M for Ti and 1 interstitial H in 8 formula units, in the lowest arrangement found, stress-free: M changes", "rutile TiO₂ with n times 1 Gd for Ti and 1 interstitial H, in the lowest arrangement found, stress-free: the share changes", "rutile TiO₂ with 1 Gd for Ti in 8 formula units, made neutral, in the lowest arrangement found, stress-free: what makes it neutral changes"], "method": "Plane-wave PAW DFT in VASP 6.6.1 (a patched build, r10), at 0 K and without spin, in a neutral periodic cell, Ti₇GdHO₁₆. It has a cutoff of 600 eV, mostly the GW potentials, a correction for Pulay stress, and 16 k-points, moved a quarter of a step off Γ. The 4f shell of Gd is held in the core. The learned potential PET-MAD relaxed all 5 distinct arrangements of the added and missing atoms. It then searched for distortions from 184 shaken starts, and PBEsol relaxed its lowest 2 minima and went on from the lowest. The arrangements had two searches, of which the second and longer favoured symmetric ones, and replaced the first only if PBEsol put it 3 meV per formula unit lower. Each functional relaxed the atoms and the lattice itself, and went on downhill wherever a vibration at Γ was unstable, alone or with a strain, whose stiffness was taken from the learned potential. So only distortions with this cell's period were tried. Each other phase has its own search and relaxations, in a cell and on a k-mesh of its own. HSE06's energies are for the r²SCAN+rVV10 structures, as PBEsol's on a fine k-mesh plus the hybrid's change from it on a coarse one.", "definitions": "A formula unit is that of the undoped host, TiO₂, with its share of any added or missing atoms. Energies have no zero-point or thermal part, and no surfaces. A cell's framework is the bonds of the cations on Ti's sites, up to 1.3 times each one's mean length. The cell counts as its phase while it keeps most of the ideal framework's bonds, gains few others, and keeps roughly its shape, so it may be tilted, distorted, or rebuilt around a dopant. Coordinations are Hoppe's effective ones.", "known_errors": ["Against measurements, where the first method is judged by marks that were set beforehand.", "The enthalpy from undoped rutile to anatase, brookite and α-PbO₂-type TiO₂, in r²SCAN+rVV10, PBEsol, the LDA and HSE06: 3 changes are off by 169%, 287%, 240% and 305% of their mean size (mark 50%); the sign is right in 0, 0, 0 and 0 of 3 (mark 100%). That misses.", "Every method here puts undoped anatase, brookite and α-PbO₂-type TiO₂ below rutile, though all three are measured to lie above it.", "In four cases, finer k-meshes moved these energies by up to 1.5 meV per formula unit (6% of that difference), and HSE06's by up to 4 meV (1% of that one).", "A doped cell is one arrangement, and not an average over them. So the arrangement, and the cell's shape, can decide the sign of a change, and of a trend with the share.", "The learned potential slightly favours polar forms. Of the first 135 cells that were searched again from another seed, two ended lower, by 1 and 4 meV per formula unit. "], "the anatase phase's energy over the rutile one's, in meV per formula unit": {"r²SCAN+rVV10": -6.4, "PBEsol": -54.2, "LDA": -35.4, "HSE06": -82.3, "methods_agree_on_the_sign": "yes"}, "changes": {"from": "rutile TiO₂, stress-free", "the anatase phase's energy over the rutile one's, in meV per formula unit": {"r²SCAN+rVV10": -2.1, "PBEsol": 8.6, "LDA": -0.8, "HSE06": 9.0, "methods_agree_on_the_sign": "no"}}, "each_phase_in_r²SCAN+rVV10": {"rutile": {"space_group": "P1", "a_b_c_A": [4.765, 4.65, 3.034], "volume_per_formula_unit_A3": 33.55, "mean_bond_A_and_coordination": {"Ti": [1.933, 5.3], "Gd": [2.237, 5.9], "H": [0.978, 1.0]}, "framework's_bonds": {"ideal": 48, "lost": 1, "new": 0}, "largest_shift_from_an_ideal_site_A": 0.4, "HSE06_gap_eV": 3.84}, "anatase": {"space_group": "P1", "a_b_c_A": [3.76, 3.781, 10.196], "volume_per_formula_unit_A3": 36.22, "mean_bond_A_and_coordination": {"Ti": [1.94, 5.7], "Gd": [2.246, 5.8], "H": [0.974, 1.0]}, "framework's_bonds": {"ideal": 48, "lost": 1, "new": 0}, "largest_shift_from_an_ideal_site_A": 0.84, "HSE06_gap_eV": 3.89}}, "run_times": ["a search with the learned potential PET-MAD, 2 runs (25 atoms): 184 to 212 s each on 16 vCPUs (AMD EPYC).", "a search with the learned potential PET-MAD, 2 runs (25 atoms): 212 to 227 s each on 32 vCPUs (AMD EPYC).", "PBEsol relaxation in VASP, 6 runs (25 atoms): 264 to 682 s each on 16 vCPUs (AMD EPYC).", "PBEsol forces on displaced atoms in VASP, 18 runs (25 atoms): 723 to 1,753 s each on 16 vCPUs (AMD EPYC, Intel Xeon).", "r²SCAN+rVV10 relaxation in VASP, 3 runs (25 atoms): 714 to 1,345 s each on 16 vCPUs (AMD EPYC, Intel Xeon).", "PBEsol permittivity and Born charges by perturbation theory in VASP, 3 runs (25 atoms): 543 to 1,105 s each on 16 vCPUs (AMD EPYC).", "r²SCAN+rVV10 forces on displaced atoms in VASP, 13 runs (25 atoms): 653 to 1,336 s each on 16 vCPUs (AMD EPYC, Intel Xeon).", "r²SCAN+rVV10 relaxation under constant forces in VASP, 2 runs (25 atoms): 1,215 to 1,322 s each on 16 vCPUs (AMD EPYC).", "r²SCAN+rVV10 levels on a fine mesh in VASP (25 atoms): 502 s on 16 vCPUs (Intel Xeon).", "PBEsol relaxation under constant forces in VASP, 2 runs (25 atoms): 324 to 421 s each on 16 vCPUs (AMD EPYC).", "PBEsol levels on a fine mesh in VASP, 3 runs (25 atoms): 165 to 329 s each on 16 vCPUs (AMD EPYC, Intel Xeon).", "LDA relaxation in VASP, 2 runs (25 atoms): 469 to 725 s each on 16 vCPUs (AMD EPYC).", "LDA forces on displaced atoms in VASP, 10 runs (25 atoms): 80 to 1,001 s each on 16 vCPUs (AMD EPYC, Intel Xeon).", "LDA permittivity and Born charges by perturbation theory in VASP (25 atoms): 1,107 s on 16 vCPUs (AMD EPYC).", "LDA relaxation under constant forces in VASP, 2 runs (25 atoms): 231 to 293 s each on 16 vCPUs (AMD EPYC, Intel Xeon).", "LDA levels on a fine mesh in VASP (25 atoms): 199 s on 16 vCPUs (Intel Xeon).", "HSE06 single point in VASP, 2 runs (25 atoms): 751 to 794 s each on 32 vCPUs (AMD EPYC).", "dielectric-dependent hybrid single point in VASP (25 atoms): 605 s on 32 vCPUs (AMD EPYC)."]}